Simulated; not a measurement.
{"formula": "C24H24B2O6", "space_group": "P-1", "property": "spin–orbit splittings at the band edges", "method": {"name": "r²SCAN with spin–orbit coupling", "program": "dft", "known_error": "In our tests on 11 semiconductors with no atom heavier than tellurium, r²SCAN's split-off energies were typically 5% under the measured ones (in Carrier and Wei, arXiv:cond-mat/0403409), while its gaps are usually too narrow, and its spin splittings have had only one test against measurement (Sakano et al., arXiv:1205.3005)."}, "notes": ["The bands, and so the gap, were made self-consistent with spin–orbit coupling, with no atom moved.", "The crystal has an inversion, which with time reversal keeps every level twofold, so no band's spins are split.", "Coordinates of k are in the reciprocal axes of the conventional cell.", "The remaining notes are on the crystal's structure and ground state.", "In a crystal of molecules, the gap in r²SCAN+rVV10 was typically 35 to 45% narrower than by G₀W₀ in our tests."], "structure": {"cell": {"a": 5.811, "b": 6.019, "c": 15.267, "alpha": 81.56, "beta": 88.64, "gamma": 69.23}, "sites": [["C", "2i", 0.0053, 0.4147, 0.2927], ["C", "2i", 0.0185, 0.0797, 0.1797], ["C", "2i", 0.1194, 0.3005, 0.9639], ["C", "2i", 0.1192, 0.0881, 0.5835], ["C", "2i", 0.1335, 0.5804, 0.0503], ["C", "2i", 0.2007, 0.7358, 0.8062], ["C", "2i", 0.2043, 0.2508, 0.6302], ["C", "2i", 0.2099, 0.5683, 0.7514], ["C", "2i", 0.229, 0.2377, 0.2765], ["C", "2i", 0.2345, 0.075, 0.2207], ["C", "2i", 0.2649, 0.3751, 0.0146], ["C", "2i", 0.375, 0.3469, 0.573], ["H", "2i", -0.0108, 0.0263, 0.6231], ["H", "2i", 0.0321, 0.1835, 0.5195], ["H", "2i", 0.277, 0.9316, 0.5714], ["H", "2i", 0.2886, 0.4264, 0.5075], ["H", "2i", 0.293, 0.1544, 0.6941], ["H", "2i", 0.3709, 0.7216, 0.8382], ["H", "2i", 0.385, 0.4308, 0.7426], ["H", "2i", 0.3953, 0.2334, 0.3086], ["H", "2i", 0.4095, 0.9423, 0.2071], ["H", "2i", 0.4234, 0.4809, 0.6014], ["H", "2i", 0.4607, 0.2792, 0.0251], ["H", "2i", 0.454, 0.801, 0.4349], ["B", "2i", 0.0179, 0.8935, 0.1217], ["O", "2i", 0.0179, 0.5574, 0.3516], ["O", "2i", 0.1943, 0.104, 0.9201], ["O", "2i", 0.2218, 0.6993, 0.1039]], "relaxed_in": "r²SCAN+rVV10", "starting_structure": "a measured one from the Crystallography Open Database"}, "values": {"r²SCAN_gap_without_the_coupling_eV": 3.19, "r²SCAN_gap_with_the_coupling_eV": 3.19, "valence_top_at": "near k = (0.5, 0, −0.51)", "conduction_bottom_at": "near k = (0.5, 0, −0.51)", "valence_spin_splitting_meV": 0, "valence_spin_splitting_coefficient_α_eV_Å": 0, "conduction_spin_splitting_meV": 0, "conduction_spin_splitting_coefficient_α_eV_Å": 0}, "ground_state": {"method": "r²SCAN+rVV10", "program": "dft", "energy_above_hull_meV_per_atom": 208, "magnetic_order": "none"}, "notes_on_the_results": {"notes": ["Without the coupling, neither edge is a threefold level that lies clear of the other bands, so no split-off energy is given.", "The remaining notes are on the crystal's structure and ground state.", "Its volume ends 5% smaller than in the measured structure from which it began. The calculation leaves out thermal and zero-point expansion."]}, "run_times": {"this_property": ["r²SCAN single point, 2 runs (56 atoms): 12 s (24 k-points) and 14 s (84 k-points) on 16 vCPUs.", "r²SCAN single point with band energies, 3 runs (56 atoms, 24 k-points): from 22 s (bands at 75 k-points) to 36 s (bands at 54 k-points) on 16 vCPUs (Intel Xeon), summing to 82 s.", "r²SCAN+SOC single point with band energies (56 atoms, 24 k-points, with a search for the band edges over many further k-points): 11 s on 16 vCPUs (AMD EPYC).", "Together these used 32 vCPU-minutes."]}}